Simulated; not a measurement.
{"formula": "Y4MgS2", "space_group": "Cmcm", "property": "electric field gradients and quadrupole couplings", "method": {"name": "r²SCAN+rVV10", "program": "dft", "known_error": "These runs use the DFT code's usual PAW data, as the ground state did."}, "notes": ["The gradients are for atoms at rest. Vzz is the tensor's principal value of largest size. A coupling is the size of eQVzz/h, for the isotope's tabulated quadrupole moment Q (Stone, IAEA, INDC(NDS)-0833, 2021). A site's number counts its element's sites in the structure's order.", "The gradients are those of the magnetic state, whose order, uneven filling of the orbitals or slight distortion can give a site a gradient or an asymmetry that the structure's symmetry forbids. Where it makes a site's atoms differ, the largest is given. An NQR line leaves out the hyperfine field of that order, which would split it."], "caution": "Some of these results are doubtful; see the notes after them.", "structure": {"cell": {"a": 3.966, "b": 13.107, "c": 13.642}, "sites": [["Y", "4a", 0, 0, 0], ["Y", "4c", 0, 0.4237, 0.25], ["Y", "8f", 0, 0.2639, 0.6143], ["Mg", "4c", 0, 0.1073, 0.25], ["S", "8f", 0, 0.3661, 0.0576]], "relaxed_in": "r²SCAN+rVV10", "starting_structure": "a calculated one from the Alexandria database"}, "values": {"sites": {"Y1": {"Vzz_1e21_V_per_m2": 0.73, "asymmetry": 0.2}, "Y2": {"Vzz_1e21_V_per_m2": 2.95, "asymmetry": 0.13}, "Y3": {"Vzz_1e21_V_per_m2": -2.84, "asymmetry": 0.05}, "Mg": {"Vzz_1e21_V_per_m2": -0.82, "asymmetry": 0.15, "Vzz_axis": "along c", "isotope": "25Mg", "quadrupole_coupling_size_MHz": 3.95, "highest_NQR_line_MHz": 1.18}, "S": {"Vzz_1e21_V_per_m2": -0.98, "asymmetry": 0.69, "isotope": "33S", "quadrupole_coupling_size_MHz": 1.64, "highest_NQR_line_MHz": 0.884}}}, "ground_state": {"method": "r²SCAN+rVV10", "program": "dft", "energy_above_hull_meV_per_atom": 22, "magnetic_order": "ferromagnetic", "kind_of_order_is_decided_in_this_method": false}, "notes_on_the_results": {"notes": ["At Y1, Y2, Y3 and S, a coarser mesh of k-points may change the gradient by up to a quarter, or by 0.04 × 10²¹ V/m² where it is small.", "The remaining notes are on the crystal's structure and ground state.", "The magnetic order is undecided, since the lowest states are too close to rank with confidence. DFT often gives a metal weak moments that the real one lacks, so this one's may not be real."]}, "run_times": {"this_property": ["r²SCAN+rVV10 single point with electric field gradients (14 atoms, 576 k-points, spin-polarised): 2.7 min on 16 vCPUs (Intel Xeon).", "r²SCAN+rVV10 single point with electric field gradients on a coarser k-mesh as a check (14 atoms, 324 k-points, spin-polarised): 6.5 min on 4 vCPUs (Intel Xeon).", "Together these used 70 vCPU-minutes."]}}